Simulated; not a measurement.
{"material": "amorphous SiO₂/largely crystalline HfO₂ with an oxide layer of Tl, at 3.6×10¹⁴ cations/cm²", "family": "thinner and thicker dipole layers between amorphous silica and largely crystalline hafnia", "design": {"dopant": "Tl", "codopant": null, "share": 50, "cations": 4}, "added_cations_1e14_per_cm2": {"Tl": 3.63}, "method": "Learned potentials made this structure. NEP89 quenched the two films, and PET-MAD relaxed them, and then, with every mass set to 25 u, melted the middle of the stack at 5000 K, held it at 3200 K for 4.5 ps, cooled it to 1400 K in 9 ps and then to 100 K, and relaxed it. r²SCAN at 500 eV (PAW, Γ point, dipole correction) then relaxed it for up to 12 steps, towards 0.12 eV/Å. Atoms tagged 0 stayed where the potentials put them, and those tagged 2 moved as one body. The undoped stacks' and crystalline oxides' values were calculated beforehand in the DFT code, with the same PAW files. A threshold shift is the vacuum step of a blank, which is the same stack with a layer of HfO₂, less this stack's. The blank's layer has as many cations as this one. What HSE06 adds to the blank is taken from a blank with eight. No cell was tested for whether bonds still join the silica to the hafnia.", "check_against_measurements": "At this dose the method failed its check. With La, Al and Y, mean shifts from the blank were 0.165 V off, where predicting no shift gives 0.166, though the three came out in the measured order. From the stack with no layer, which wasn't the check's zero, they were 0.05 V off. The measured values were interpolated or scaled from other doses, and the other elements and quantities are unchecked at this one. No measured shift was compared for Tl.", "limits": "There is no silicon channel, gate metal or fixed charge, and the layer was put at the interface by hand. The potentials have no explicit long-range electrostatics. PET-MAD's energies favour large dipoles more than r²SCAN's do, so it probably exaggerates differences between layers. The slab's free faces can set its gap. The melt's height is fixed by an assumed volume for each oxide, which the added thickness mostly repeats.", "note": "This is one small glass. Its step scatters from glass to glass by 0.6 to 1.2 V, depending on the layer, so only the mean of many is a prediction. A state's shares are as the DFT code divides it among the atoms, and another division would give other shares.", "zero_of_the_shifts": "The blank only adds HfO₂ to HfO₂, which should shift nothing, yet its vacuum step lies 0.21 ± 0.05 V from that of the stack with no layer, for an unknown cause. So the zero of these shifts is unsure by about that much, and those from the blank were mostly more negative than the measured ones.", "threshold_shift_of_all_cells_V": {"mean": -0.675, "standard_error": 0.078, "cells": 127, "mean_from_the_stack_with_no_layer": -0.463}, "r2SCAN": {"vacuum_step_hafnia_less_silica_eV": -0.609, "slab_gap_eV": 3.599, "highest_filled_state_shares": {"O": 0.77, "Si": 0.01, "Hf": 0.04, "Tl": 0.19}, "lowest_empty_state_shares": {"O": 0.29, "Si": 0.01, "Hf": 0.07, "Tl": 0.62}, "threshold_shift_V": -0.313, "largest_force_left_eV_per_angstrom": 0.097, "dopants": {"Tl": {"effective_coordination_number": 3.45, "oxygen_bond_angstrom": 2.603, "share_of_its_oxygens_on_Si": 0.47, "share_of_its_oxygens_on_Hf": 0.67}}, "Si_O_Si_bridges": 45, "oxygens_on_one_Si": 6, "O_O_bonds": 0}, "structure_from_the_learned_potentials": {"cell_angstrom": [10.5, 10.5, 28.0], "elements": "O O Si Si Si O O O Si O O Si O O Si O Si O Si Si O O O O O Si O Si O O O O Si O Si Si O O Si O O O O Si O O O O O O Si O O Si O O O O O O Si O Si O Si Si O O O Si Si O O O O O O O Hf O O Hf O Hf O Hf Hf O Hf O Hf Hf O O Hf O O O Hf O O O O O O Hf O O Hf O O Hf O O Hf O Hf O Hf O Hf Hf Hf O Hf O Hf O O O Hf O O O O O O O O O Hf O O Hf Tl Tl Tl O O Tl", "tags": "111000111001100110111010000111100000001000100111101011110011111010111000221111211121221112211211222122211221112111112111122122111212121122111112111111", "positions_angstrom": [[4.655, 9.715, 10.911], [8.811, 1.36, 10.996], [0.437, 7.99, 9.94], [5.177, 0.056, 6.939], [10.236, 8.836, 7.324], [8.065, 0.122, 8.638], [4.523, 2.919, 13.052], [1.703, 0.544, 10.804], [8.452, 1.963, 12.494], [1.141, 4.42, 7.718], [4.697, 5.555, 5.758], [0.027, 3.032, 14.368], [9.7, 2.92, 12.928], [2.021, 5.082, 5.353], [1.091, 3.98, 6.152], [1.474, 8.564, 11.03], [4.56, 9.371, 12.499], [6.965, 6.523, 6.901], [7.816, 0.333, 10.205], [4.847, 4.871, 9.577], [1.089, 6.611, 9.288], [5.476, 10.496, 8.502], [7.924, 6.96, 9.22], [4.266, 1.364, 6.539], [8.49, 2.088, 6.909], [3.159, 6.142, 5.884], [2.283, 10.496, 5.568], [5.013, 0.482, 9.968], [1.618, 3.161, 14.059], [1.47, 2.934, 9.88], [5.219, 6.302, 10.281], [9.384, 10.019, 6.528], [2.674, 8.983, 6.082], [4.204, 9.258, 6.659], [2.622, 1.268, 6.552], [8.585, 3.684, 6.565], [8.774, 4.814, 7.745], [2.877, 6.382, 7.471], [2.234, 1.595, 9.672], [6.706, 0.15, 6.332], [2.934, 7.616, 5.2], [1.292, 8.655, 6.913], [0.434, 10.218, 12.985], [8.154, 0.487, 7.06], [1.854, 2.555, 5.973], [7.819, 9.309, 10.753], [3.229, 4.852, 9.471], [5.572, 10.124, 13.479], [5.418, 3.736, 10.588], [9.471, 7.399, 7.132], [5.689, 3.609, 12.192], [7.084, 4.106, 5.974], [7.278, 7.037, 11.773], [9.875, 0.135, 14.188], [6.407, 1.052, 10.553], [4.817, 7.712, 12.542], [10.009, 3.853, 5.719], [5.543, 4.683, 8.122], [2.975, 9.662, 12.837], [9.722, 7.503, 10.906], [8.158, 7.743, 10.617], [5.687, 5.203, 12.656], [1.634, 9.925, 11.932], [2.164, 1.002, 8.111], [5.722, 6.581, 11.793], [2.068, 5.464, 8.534], [10.352, 1.5, 14.99], [3.866, 1.592, 9.931], [7.121, 2.896, 12.502], [8.352, 6.4, 7.764], [6.032, 5.204, 6.648], [10.206, 9.215, 8.905], [9.413, 3.236, 21.156], [1.907, 10.096, 20.537], [2.18, 10.183, 17.353], [4.198, 1.327, 15.646], [6.98, 0.922, 16.486], [2.945, 8.075, 19.097], [3.35, 8.496, 20.985], [9.675, 9.342, 15.102], [10.4, 5.204, 18.73], [8.873, 8.578, 16.854], [9.992, 8.58, 22.8], [5.948, 3.675, 19.704], [1.938, 1.501, 22.462], [3.119, 1.46, 20.799], [5.786, 10.133, 15.509], [5.132, 5.615, 19.895], [3.444, 2.982, 14.71], [4.167, 3.278, 20.951], [8.724, 1.317, 20.951], [0.503, 10.436, 18.765], [4.679, 1.467, 19.232], [6.848, 4.652, 21.696], [5.947, 10.329, 19.761], [9.982, 1.67, 19.34], [9.804, 6.93, 20.914], [7.25, 7.643, 22.727], [5.975, 6.516, 21.775], [4.863, 9.906, 17.751], [9.918, 10.071, 20.66], [1.543, 3.452, 20.662], [2.019, 8.548, 22.615], [7.2, 1.638, 19.489], [4.193, 8.737, 15.355], [0.664, 6.822, 22.375], [1.761, 6.712, 20.677], [7.815, 4.276, 19.277], [6.349, 7.221, 18.713], [2.501, 4.983, 18.902], [1.93, 4.927, 22.685], [3.556, 1.227, 17.556], [9.819, 6.843, 16.299], [8.469, 0.66, 13.475], [8.304, 1.903, 17.567], [4.849, 6.851, 17.379], [8.758, 5.14, 20.916], [9.99, 4.367, 15.108], [1.069, 3.351, 18.583], [3.927, 4.795, 15.317], [1.152, 6.825, 18.656], [3.061, 5.073, 20.976], [0.55, 3.284, 22.356], [7.772, 6.549, 17.587], [8.42, 8.439, 21.322], [9.934, 1.319, 22.643], [3.418, 8.502, 17.122], [0.029, 8.445, 18.445], [9.432, 0.048, 17.482], [7.417, 10.233, 21.319], [3.794, 5.069, 17.295], [9.954, 5.11, 22.696], [7.09, 8.689, 15.912], [5.434, 8.288, 20.538], [7.503, 6.793, 20.356], [2.239, 6.776, 16.941], [3.98, 6.663, 22.037], [4.346, 10.42, 21.223], [2.593, 3.11, 17.013], [10.107, 3.074, 17.321], [9.126, 4.932, 16.979], [2.047, 1.564, 18.998], [5.155, 3.819, 17.92], [0.726, 10.169, 22.249], [2.738, 6.91, 14.115], [6.476, 6.311, 15.199], [9.945, 6.723, 13.898], [7.31, 9.021, 18.82], [7.736, 3.588, 16.642], [10.055, 4.019, 10.413]]}, "structure_after_r2SCAN": {"cell_angstrom": [10.5, 10.5, 28.0], "elements": "O O Si Si Si O O O Si O O Si O O Si O Si O Si Si O O O O O Si O Si O O O O Si O Si Si O O Si O O O O Si O O O O O O Si O O Si O O O O O O Si O Si O Si Si O O O Si Si O O O O O O O Hf O O Hf O Hf O Hf Hf O Hf O Hf Hf O O Hf O O O Hf O O O O O O Hf O O Hf O O Hf O O Hf O Hf O Hf O Hf Hf Hf O Hf O Hf O O O Hf O O O O O O O O O Hf O O Hf Tl Tl Tl O O Tl", "tags": "111000111001100110111010000111100000001000100111101011110011111010111000221111211121221112211211222122211221112111112111122122111212121122111112111111", "positions_angstrom": [[4.657, 9.652, 10.883], [8.829, 1.298, 10.959], [0.436, 7.974, 9.922], [5.177, 0.056, 6.939], [10.236, 8.836, 7.324], [8.065, 0.122, 8.638], [4.596, 2.749, 12.98], [1.694, 0.507, 10.799], [8.477, 1.871, 12.466], [1.141, 4.42, 7.718], [4.697, 5.555, 5.758], [0.109, 2.798, 14.322], [9.758, 2.776, 12.898], [2.021, 5.082, 5.353], [1.091, 3.98, 6.152], [1.532, 8.517, 10.959], [4.553, 9.273, 12.465], [6.965, 6.523, 6.901], [7.801, 0.29, 10.201], [4.846, 4.835, 9.57], [1.058, 6.581, 9.27], [5.476, 10.496, 8.502], [7.944, 6.936, 9.226], [4.266, 1.364, 6.539], [8.49, 2.088, 6.909], [3.159, 6.142, 5.884], [2.283, 10.496, 5.568], [5.006, 0.443, 9.977], [1.696, 2.858, 13.99], [1.464, 2.908, 9.893], [5.243, 6.26, 10.254], [9.384, 10.019, 6.528], [2.674, 8.983, 6.082], [4.204, 9.258, 6.659], [2.622, 1.268, 6.552], [8.585, 3.684, 6.565], [8.774, 4.814, 7.745], [2.877, 6.382, 7.471], [2.232, 1.566, 9.684], [6.706, 0.15, 6.332], [2.934, 7.616, 5.2], [1.292, 8.655, 6.913], [0.409, 10.07, 12.912], [8.154, 0.487, 7.06], [1.854, 2.555, 5.973], [7.784, 9.264, 10.735], [3.225, 4.837, 9.468], [5.589, 9.977, 13.451], [5.431, 3.674, 10.541], [9.471, 7.399, 7.132], [5.725, 3.517, 12.14], [7.084, 4.106, 5.974], [7.295, 6.964, 11.768], [9.842, -0.05, 14.109], [6.398, 1.011, 10.57], [4.804, 7.621, 12.484], [10.009, 3.853, 5.719], [5.543, 4.683, 8.122], [2.98, 9.608, 12.809], [9.735, 7.513, 10.916], [8.165, 7.709, 10.628], [5.672, 5.114, 12.608], [1.647, 9.854, 11.895], [2.164, 1.002, 8.111], [5.74, 6.507, 11.768], [2.068, 5.464, 8.534], [10.357, 1.28, 14.94], [3.859, 1.553, 9.949], [7.186, 2.862, 12.457], [8.352, 6.4, 7.764], [6.032, 5.204, 6.648], [10.206, 9.215, 8.905], [9.435, 2.906, 21.066], [1.929, 9.767, 20.447], [2.191, 9.848, 17.262], [4.247, 1.036, 15.579], [7.019, 0.612, 16.454], [2.972, 7.753, 19.003], [3.372, 8.167, 20.896], [9.609, 9.135, 14.986], [10.433, 4.906, 18.643], [8.866, 8.336, 16.756], [10.014, 8.251, 22.711], [5.982, 3.34, 19.636], [1.96, 1.172, 22.372], [3.141, 1.131, 20.709], [5.794, 9.85, 15.474], [5.162, 5.298, 19.812], [3.521, 2.684, 14.638], [4.189, 2.949, 20.862], [8.746, 0.988, 20.862], [0.519, 10.115, 18.688], [4.678, 1.121, 19.134], [6.87, 4.323, 21.607], [5.968, 10.002, 19.675], [9.997, 1.342, 19.267], [9.826, 6.601, 20.825], [7.272, 7.314, 22.637], [5.997, 6.187, 21.686], [4.878, 9.59, 17.621], [9.94, 9.742, 20.571], [1.565, 3.123, 20.573], [2.041, 8.219, 22.526], [7.197, 1.322, 19.423], [4.198, 8.444, 15.247], [0.686, 6.493, 22.286], [1.783, 6.383, 20.587], [7.857, 3.914, 19.175], [6.364, 6.891, 18.63], [2.525, 4.672, 18.813], [1.952, 4.598, 22.595], [3.55, 0.89, 17.467], [9.802, 6.596, 16.207], [8.456, 0.546, 13.411], [8.329, 1.631, 17.504], [4.872, 6.539, 17.282], [8.78, 4.811, 20.827], [10.132, 4.131, 15.095], [1.108, 3.042, 18.496], [3.989, 4.49, 15.254], [1.183, 6.526, 18.566], [3.083, 4.744, 20.887], [0.572, 2.955, 22.267], [7.77, 6.187, 17.516], [8.442, 8.11, 21.232], [9.956, 0.99, 22.554], [3.434, 8.176, 17.009], [0.043, 8.132, 18.367], [9.468, -0.241, 17.395], [7.439, 9.904, 21.23], [3.832, 4.754, 17.226], [9.976, 4.781, 22.607], [7.081, 8.372, 15.835], [5.456, 7.959, 20.449], [7.525, 6.466, 20.267], [2.256, 6.456, 16.839], [4.002, 6.334, 21.947], [4.368, 10.091, 21.134], [2.63, 2.796, 16.932], [10.132, 2.774, 17.267], [9.154, 4.651, 16.912], [2.055, 1.243, 18.91], [5.203, 3.517, 17.854], [0.748, 9.84, 22.16], [2.837, 6.557, 14.003], [6.545, 5.982, 15.134], [10.021, 6.457, 13.843], [7.321, 8.7, 18.713], [7.795, 3.289, 16.51], [10.029, 3.953, 10.4]]}, "run_times": ["melt and quench of 2 cells with the learned potential PET-MAD, 64 runs (150 atoms): 1,851 to 4,333 s each on 4 vCPUs (AMD EPYC, Intel Xeon).", "r²SCAN relaxation, 127 runs (150 atoms): 107 to 1,980 s each on 16 vCPUs (AMD EPYC, Intel Xeon).", "HSE06 single point, 4 runs (150 atoms): 478 to 861 s each on 16 vCPUs (AMD EPYC, Intel Xeon)."]}